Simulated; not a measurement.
{"formula": "ZrIr", "space_group": "Pm-3m", "property": "surface energy and work function", "of": {"face": "(1 1 1)", "termination": "half a plane of Zr, with Ir at 0.95 Å beneath it as cut"}, "method": {"name": "r²SCAN on a slab", "program": "dft", "known_error": "In our r²SCAN tests, work functions were 0.2 eV too low on average and up to 0.7 (37 faces of 16 crystals), and five elements' mean surface energies within 21% of measurement; compounds' are untested."}, "notes": ["The surface stress is rough: in our test on one face of a metal, it went from 0.8 to 1.9 N/m with the mesh and the thickness.", "The cut leaves half of one plane on each side, and a face that ends in a whole plane can have very different values.", "The cut breaks 31.9 Zr–Ir (2.85 Å), 16.0 Ir–Ir (3.29 Å) and 16.0 Zr–Zr (3.29 Å) bonds per nm², for the two new faces together.", "The slab is bare and stoichiometric. A learned potential (PET-OMat) chose its cut and starting positions, from which r²SCAN relaxed it, with its middle held. A reconstruction may have been missed, and no other thickness was tried.", "The values leave out spin–orbit coupling.", "The remaining notes are on the crystal's structure and ground state.", "A real form can lie above another if it is made at high pressure or temperature. DFT can also misrank two forms, as r²SCAN puts rutile above anatase, and hcp Co above bcc."], "caution": "Some of these results are doubtful; see the notes after them.", "values": {"surface_energy_J_per_m2": 1.55, "work_function_eV": 3.25, "tensile_surface_stress_averaged_over_directions_N_per_m": 2.2, "outer_atoms_move_out_from_slab_middle_A": {"Zr": -0.2}}, "structure": {"cell": {"a": 3.293}, "sites": [["Zr", "1a", 0, 0, 0], ["Ir", "1b", 0.5, 0.5, 0.5]], "relaxed_in": "r²SCAN", "starting_structure": "a calculated one from the Materials Project", "slab": {"atoms": 32, "thickness_A": 15.2, "surface_cell": {"a": 4.66, "b": 8.07, "gamma": 90.0}}}, "ground_state": {"method": "r²SCAN", "program": "dft", "energy_above_hull_meV_per_atom": 129, "magnetic_order": "none"}, "notes_on_the_results": {"notes": ["Relaxed in a learned potential, the crystal itself gains a little by distorting, which may have lowered this surface energy by up to 0.09 J/m².", "Another cut of this face gives 1.69 J/m².", "The remaining notes are on the crystal's structure and ground state.", "The crystal lies 129 meV per atom above another structure of this formula, one from the Materials Project in space group Cmcm."]}, "run_times": {"this_property": ["The learned potential PET-OMat, first guess at the structure, which DFT may not use (2 atoms): 12 s on 4 vCPUs (AMD EPYC).", "The learned potential PET-OMat, screening and relaxations of candidate slabs, 3 runs (at most 112 atoms): from 27 s (1 face) to 69 s (7 faces) on 16 vCPUs (AMD EPYC), summing to 2.0 min.", "r²SCAN relaxation in a fixed cell, 4 runs (cell with vacuum): from 17 s (20 atoms, 64 k-points, 5 steps) to 58 s (32 atoms, 40 k-points, 7 steps) on 16 vCPUs (AMD EPYC), summing to 2.5 min.", "r²SCAN single point, 4 runs (cell with vacuum): from 17 s (14 atoms, 204 k-points) to 59 s (32 atoms, 84 k-points) on 16 vCPUs (AMD EPYC), summing to 2.4 min.", "r²SCAN single point, 3 runs: from 15 s (4 atoms, 2,880 k-points) to 49 s (4 atoms, 2,940 k-points) on 4 vCPUs (AMD EPYC), summing to 90 s.", "Together these used 1.9 vCPU-hours.", "These runs were for 4 cuts of its faces together."]}}